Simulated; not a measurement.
{"formula": "TlLuTe2", "space_group": "R-3m", "property": "point defect", "of": {"defect": "Te vacancy"}, "method": {"name": "DD-RSH-CAM supercell at one k-point, with the atoms held where r²SCAN+rVV10 left them after a search in PBEsol, and corrected for its size", "program": "VASP 6.6.1, with our DFT code for the band gap and the permittivities, our DFT code for the step to the valence-band top, and pydefect 0.10.1 for the correction", "known_error": "Seven anion vacancies' levels were 0.2 eV from measured ones on average. Any check of this hybrid's levels against measurement, here or in the notes, used r²SCAN's step from the supercell's highest filled level to the valence-band top. None was repeated with the hybrid's own step, which is used here. That step is calculated in our DFT code, and is taken to be the same in VASP."}, "notes": ["Charges from +2 to 0 were calculated, in a supercell of 48 atoms whose images lie 12.1 Å apart. There, at one mean-value k-point, away from Γ, VASP relaxed seven defect structures with PBEsol, and then, with r²SCAN+rVV10, the best at each charge that the defect held. A relaxation stops, often at its first step in the second functional, once it is predicted to gain under 4 meV more in the first or 8 meV in the second, and that gain is counted. One that runs out of steps may have up to 50 meV left. The size correction (after Kumagai and Oba) uses a static permittivity of 19 to 23 by axis.", "The remaining notes are on the crystal's structure and ground state.", "Without spin–orbit coupling, a narrow gap in r²SCAN+rVV10 of a compound of Sb, Te, Hg or Tl can be too wide as well as too narrow.", "With spin–orbit coupling a gap in r²SCAN+rVV10 is usually too narrow, so it needn't be nearer the real one than the gap without."], "caution": "Some of these results are doubtful; see the notes after them.", "values": {"host_band_gap_eV": 1.0, "stable_charges": [2, 1, 0], "further_charges_may_be_stable": true, "transition_levels": [{"charges": "+2/+1", "above_valence_band_eV": 0.07, "below_conduction_band_eV": 0.92}, {"charges": "+1/0", "above_valence_band_eV": 0.32, "below_conduction_band_eV": 0.68}]}, "structure": {"cell": {"a": 4.336, "c": 24.289}, "sites": [["Tl", "3a", 0, 0, 0], ["Lu", "3b", 0, 0, 0.5], ["Te", "6c", 0, 0, 0.2369]], "relaxed_in": "r²SCAN+rVV10", "starting_structure": "a calculated one from the Materials Project"}, "ground_state": {"method": "r²SCAN+rVV10", "program": "our DFT code", "energy_above_hull_meV_per_atom": 0, "magnetic_order": "none"}, "notes_on_the_results": {"notes": ["VASP then ran DD-RSH-CAM on three of the defect's structures and on the perfect cell, with the atoms held. Those are the states that were stable in r²SCAN or might become so, and the hybrid hasn't tested any other charge. The valence-band top is the perfect cell's highest level, moved by DD-RSH-CAM's own step from its k-point to the true top, and the gap of 1.0 eV is DD-RSH-CAM's by our DFT code. These values leave out spin–orbit coupling, which narrows the ground state's gap by 0.14 eV. The step from the perfect cell's highest filled level to the valence-band top is 0.88 eV, by two DD-RSH-CAM runs in our DFT code on r²SCAN+rVV10's structures: the perfect supercell at its one k-point, and the crystal's own cell on a k-mesh. Having only one k-point shifts that level, usually downwards through the exact exchange, and counting the step from it cancels that error. DD-RSH-CAM's share of exact exchange falls from 100% at short range to 11% at long range, which is the inverse of the crystal's electronic permittivity, and is half way between at 0.4 Å.", "As the Fermi level rises through the gap, the defect's charge goes from +2 to +1, then 0. (+2/+1) lies 0.07 eV above the valence-band top and 0.92 eV below the conduction-band bottom. (+1/0) lies 0.32 eV above the valence-band top and 0.68 eV below the conduction-band bottom. No negative state was found to be stable in the gap.", "Counting from the valence-band top, the study from r²SCAN+rVV10's energies, in HSE06's gap of 1.0 eV, has (+2/+1) at 0.01 eV; (+1/0) at 0.27 eV. That puts (+2/+1) 0.95 eV and (+1/0) 0.69 eV below HSE06's conduction-band bottom.", "At a charge of +2, its 3 nearest Lu (at first 3.03 Å away) move about 0.3 Å outwards, and its 3 nearest Tl (at first 3.43 Å away) move about 0.1 Å outwards. At a charge of +1, with one unpaired electron and 75% of the atoms' spin on three Lu and three Tl, its 3 nearest Lu (at first 3.03 Å away) move about 0.15 Å outwards, and its 3 nearest Tl (at first 3.43 Å away) move about 0.15 Å inwards. At a charge of 0, its 3 nearest Lu (at first 3.03 Å away) move about 0.05 Å outwards, and its 3 nearest Tl (at first 3.43 Å away) move about 0.5 Å inwards.", "No run was made at a negative charge, since the search stops where PBEsol shows no level of the defect's own for more electrons, so such a state isn't ruled out. That near the valence-band top, and at so high a charge, (+2/+1) may not lie in the gap at all, given the error of the correction for the cell's size.", "The study in r²SCAN has these doubts, which the hybrid hasn't tested. With the Fermi level at the conduction-band bottom, Tl on Te's site and a distant vacancy of Tl together cost 2.3 eV less, so there this vacancy may turn into such a pair."]}, "run_times": {"this_property": ["Our DFT code, r²SCAN DFPT permittivity and Born charges with their ground state (4 atoms, 108 k-points, 500-point k-mesh for the density and further k-points of its own for the field's response): 81 s on 4 vCPUs (Intel Xeon Platinum 8488C).", "Our DFT code, RPA@r²SCAN dielectric matrix at one q-point with its ground state (4 atoms, 4 k-points, 1,183 empty bands, 150 eV screening cutoff): 12 s on 16 vCPUs (Intel Xeon).", "Our DFT code, DD-RSH-CAM single point (4 atoms, 108 k-points): 18 s on 16 vCPUs (Intel Xeon).", "Our DFT code, DD-RSH-CAM's screened stand-in single point with band energies (4 atoms, 108 k-points, bands at 3 k-points): 44 s on 16 vCPUs (Intel Xeon).", "Our DFT code, r²SCAN single point, 2 runs (4 atoms): 6 s (81 k-points) and 7 s (338 k-points) on 4 vCPUs.", "Our DFT code, r²SCAN single point with band energies, 2 runs (4 atoms, 196 k-points): 7 s (bands at 14 k-points) and 10 s (bands at 99 k-points) on 4 vCPUs.", "Our DFT code, HSE06 single point with band energies (4 atoms, 108 k-points, bands at 3 k-points): 43 s on 16 vCPUs (Intel Xeon).", "Our DFT code, r²SCAN single point with band energies (4 atoms, 196 k-points, bands at 4 k-points): 11 s on 4 vCPUs (Intel Xeon).", "Our DFT code, r²SCAN DFPT Γ-point phonons, permittivity and Born charges with their ground state (4 atoms, 108 k-points, 256-point k-mesh for the density and further k-points of its own for the field's response): 3.2 min on 4 vCPUs (Intel Xeon).", "pydefect, finite-size charge corrections, 8 runs: 2 to 3 s each on 4 vCPUs (AMD EPYC), summing to 19 s.", "Our DFT code, DD-RSH-CAM single point of the perfect supercell for the step to the valence-band top (48 atoms, 1 k-point): 27 s on 16 vCPUs (Intel Xeon).", "Our DFT code, DD-RSH-CAM single point with band edges for the step to the valence-band top (4 atoms, 147 k-points): 10 s on 16 vCPUs (Intel Xeon).", "Its runs, timed or not, include those on the perfect crystal, and the semilocal search for the defect's structures."]}}